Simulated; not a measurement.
{"formula": "C30H15IN9", "space_group": "P1", "property": "Bader charges", "method": {"name": "r²SCAN+rVV10, with Bader's analysis of the density", "program": "our DFT code", "known_error": "In our tests on over 100 crystals, our DFT code's and VASP's mean charges of an element differed by 0.01 e in the median, and by about 0.3 e at most, in perchlorates, where our DFT code's match a calculation with all the electrons."}, "notes": ["Sites are numbered by element in the order of the structure's list, and are given only where an element's atoms differ by 0.05 e or more.", "A Bader charge is not an oxidation state: in a salt it's usually smaller, and in an alloy it also counts how the atoms share the space.", "Our own script averages the atoms' charges, and gives any maximum of the density on a bond between two like atoms of a non-metal or metalloid to those atoms.", "The values leave out spin–orbit coupling.", "The remaining notes are on the crystal's structure and ground state.", "r²SCAN+rVV10 can choose the wrong magnetic order, or give one to a crystal that really has none."], "caution": "The crystal's structure or ground state is in some doubt; see the notes after the results.", "values": {"mean_charges_e": {"C": 0.31, "H": 0.11, "N": -1.27, "I": 0.25}, "charges_of_unlike_sites_e": {"C1": 0.21, "C2": 0.93, "C3": 0.94, "C4": 0.48, "C5": -0.21, "C6": 0.05, "C7": 0.03, "C8": 0.94, "C9": 0.93, "C10": 0.21, "C11": 0.04, "C12": -0.02, "C13": -0.02, "C14": -0.02, "C15": -0.02, "C16": 0.03, "C17": 0.22, "C18": 0.94, "C19": 0.95, "C20": 0.27, "C21": 0.93, "C22": 0.93, "C23": 0.21, "C24": 0.02, "C25": -0.02, "C26": -0.02, "C27": -0.02, "C28": 0.5, "C29": -0.02, "C30": 0.04, "H1": 0.16, "H2": 0.12, "H3": 0.12, "H4": 0.13, "H5": 0.08, "H6": 0.08, "H7": 0.13, "H8": 0.1, "H9": 0.08, "H10": 0.1, "H11": 0.19, "H12": 0.12, "H13": 0.08, "H14": 0.08, "H15": 0.13, "N1": -1.26, "N2": -1.26, "N3": -1.27, "N4": -1.26, "N5": -1.25, "N6": -1.26, "N7": -1.26, "N8": -1.26, "N9": -1.33}, "mean_basin_volumes_Å3": {"C": 10.0, "H": 6.2, "N": 21.6, "I": 45.0}}, "structure": {"cell": {"a": 6.97, "b": 7.549, "c": 13.505, "alpha": 77.62, "beta": 82.84, "gamma": 69.13}, "sites": [["C", "1a", 0, 0, 0], ["C", "1a", 0.0018, 0.8108, 0.0058], ["C", "1a", 0.038, 0.0481, 0.0893], ["C", "1a", 0.0579, 0.9525, 0.4265], ["C", "1a", 0.113, 0.6307, 0.3472], ["C", "1a", 0.2375, 0.7971, 0.4421], ["C", "1a", 0.2675, 0.6337, 0.4022], ["C", "1a", 0.3285, 0.179, 0.6137], ["C", "1a", 0.3567, 0.4128, 0.6999], ["C", "1a", 0.3649, 0.2221, 0.7047], ["C", "1a", 0.4056, 0.0826, 0.7941], ["C", "1a", 0.4078, 0.8926, 0.7948], ["C", "1a", 0.4426, 0.126, 0.8861], ["C", "1a", 0.4458, 0.7559, 0.8808], ["C", "1a", 0.4791, -0.0106, 0.9723], ["C", "1a", 0.4823, 0.7995, 0.9727], ["C", "1a", 0.5228, 0.6588, 0.062], ["C", "1a", 0.5408, 0.4662, 0.0647], ["C", "1a", 0.551, 0.7043, 0.1538], ["C", "1a", 0.7188, 0.1103, 0.3576], ["C", "1a", 0.778, 0.497, 0.5509], ["C", "1a", 0.8157, 0.7383, 0.6294], ["C", "1a", 0.8276, 0.5459, 0.637], ["C", "1a", 0.8765, 0.4089, 0.7274], ["C", "1a", 0.8805, 0.2174, 0.7317], ["C", "1a", 0.9179, 0.4582, 0.8166], ["C", "1a", 0.9209, 0.0852, 0.8194], ["C", "1a", 0.934, 0.7881, 0.3347], ["C", "1a", 0.9582, 0.3262, 0.9043], ["C", "1a", 0.9597, 0.1352, 0.9091], ["H", "1a", 0.0276, 0.0839, 0.4548], ["H", "1a", 0.3537, 0.806, 0.4849], ["H", "1a", 0.3777, 0.8563, 0.7263], ["H", "1a", 0.4105, 0.5138, 0.4129], ["H", "1a", 0.4415, 0.2693, 0.8878], ["H", "1a", 0.4449, 0.6131, 0.8796], ["H", "1a", 0.5059, 0.0268, 0.0411], ["H", "1a", 0.6126, 0.1011, 0.4235], ["H", "1a", 0.6524, 0.1064, 0.2897], ["H", "1a", 0.7545, 0.2421, 0.3483], ["H", "1a", 0.8068, 0.7935, 0.2942], ["H", "1a", 0.8514, 0.1755, 0.6647], ["H", "1a", 0.9182, 0.6025, 0.8145], ["H", "1a", 0.9233, 0.9402, 0.821], ["H", "1a", 0.989, 0.3675, 0.9711], ["N", "1a", 0.0042, 0.6555, 0.0083], ["N", "1a", 0.0714, 0.0887, 0.1619], ["N", "1a", 0.2965, 0.1438, 0.5392], ["N", "1a", 0.347, 0.5714, 0.6943], ["N", "1a", 0.5585, 0.3063, 0.0681], ["N", "1a", 0.572, 0.7451, 0.2288], ["N", "1a", 0.7358, 0.4536, 0.4813], ["N", "1a", 0.8035, 0.8979, 0.6223], ["N", "1a", 0.9106, 0.9445, 0.3738], ["I", "1a", 0.1441, 0.4027, 0.2755]], "relaxed_in": "r²SCAN+rVV10", "starting_structure": "a measured one from the Crystallography Open Database"}, "ground_state": {"method": "r²SCAN+rVV10", "program": "our DFT code", "energy_above_hull_meV_per_atom": 382, "magnetic_order": "ferromagnetic", "kind_of_order_is_decided_in_this_method": false}, "notes_on_the_results": {"notes": ["The basins leave out 2% of the cell, where the density is under 0.001 electrons per bohr³.", "The remaining notes are on the crystal's structure and ground state.", "Its volume ends 6% smaller than in the measured structure from which it began. The calculation leaves out thermal and zero-point expansion.", "The magnetic order is undecided, since no order with opposed spins was tried.", "In r²SCAN+rVV10, a gap as narrow as this crystal's is often half the real one, or less."]}, "run_times": {"this_property": ["Our DFT code, r²SCAN+rVV10 single point with Bader charges (55 atoms, 72 k-points, spin-polarised): 3.9 min on 16 vCPUs (AMD EPYC)."]}}